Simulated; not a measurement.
{"formula": "Nb2Mn3Ge", "space_group": "R-3m", "property": "altermagnetism and spin splitting", "method": {"name": "r²SCAN", "program": "dft", "known_error": "Its classing of a given order agreed with a second analysis for all 137 antiferromagnets in our tests, so it is as sure as the calculated order and structure."}, "notes": ["The remaining notes are on the crystal's structure and ground state.", "r²SCAN can give a metal moments that are too large, or that the real one lacks, and can choose the wrong order."], "caution": "The crystal's structure or ground state is in some doubt; see the notes after the results.", "structure": {"cell": {"a": 4.962, "c": 12.439}, "sites": [["Nb", "6c", 0, 0, 0.3747], ["Mn", "9d", 0.5, 0, 0.5], ["Ge", "3a", 0, 0, 0]], "relaxed_in": "r²SCAN", "starting_structure": "a calculated one from the Alexandria database"}, "values": {"is_altermagnet": false, "largest_spin_moment_within_a_sphere_μB": 2.95}, "ground_state": {"method": "r²SCAN", "program": "dft", "energy_above_hull_meV_per_atom": 35, "magnetic_order": "antiferromagnetic", "kind_of_order_is_decided_in_this_method": false}, "notes_on_the_results": {"notes": ["In the calculated order, spins are opposed in 2/3 of the Mn–Mn pairs at 2.48 Å. The real crystal's pattern can be another.", "It isn't an altermagnet, since a translation takes one spin's atoms to the other's, which makes the two spins' bands the same at every k-point. None of the orders that were searched is one.", "The remaining notes are on the crystal's structure and ground state.", "Another structure of this formula, one built by analogy with a form of Nb₂Co₃Ge, in space group P6_3/mmc, lies 19 meV per atom below the crystal.", "The magnetic order is undecided, since the runs disagree on how the lowest states rank.", "A non-collinear magnetic order, of which none was calculated, is likely to be lower.", "In its magnetic order, a distortion strains the crystal by up to 0.9% and shifts atoms by up to 0.09 Å, which is averaged out in the structure that is given."]}}